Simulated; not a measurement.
{"formula": "KZnF3", "space_group": "Pm-3m", "property": "refractive index and optical absorption", "method": {"name": "r²SCAN by independent particles, moved to HSE06's gap, without excitons, local fields, phonons or spin–orbit coupling", "program": "dft", "known_error": "In our tests on 54 crystals with direct gaps over 1.2 eV, it missed the refractive index measured below the gap by 3% on average, while Abbe numbers were about a quarter too high, and absorption near the edge was often only half the measured."}, "notes": ["The onsets rest on HSE06's gap, which is too narrow in such halides, and leave out excitons, which lower a real edge and so take back part of that error. In our tests on five, that gap lay from 1.5 eV under the measured edge of absorption to 0.3 above it.", "The remaining notes are on the crystal's structure and ground state.", "The gap of a halide in r²SCAN is typically 25 to 35% too narrow, by our tests."], "values": {"refractive_index_at_long_wavelengths": 1.48, "electronic_permittivity": 2.19, "refractive_index_at_589_nm": 1.49, "abbe_number": 92, "onset_of_direct_absorption_at_1_per_μm_eV": 8.07, "onset_above_band_gap_eV": 1.71, "onset_of_direct_absorption_at_10_per_μm_eV": 8.27, "direct_absorption_at_589_nm_per_μm": 0, "efficiency_of_an_ideal_solar_cell_0.5_μm_thick_by_direct_absorption_percent": 0.0}, "measured": ["The measured electronic permittivity is 2.17, at room temperature, by infrared reflectivity, on a single crystal (arXiv:2110.13026, 2021).", "Measured: electronic permittivity 2.34 (cubic perovskite).", "Measured: electronic permittivity 2.17 (single crystal, infrared reflectivity at room temperature).", "Measured: refractive index 1.53 (at 589 nm)."], "structure": {"cell": {"a": 4.046}, "sites": [["K", "1a", 0, 0, 0], ["Zn", "1b", 0.5, 0.5, 0.5], ["F", "3c", 0, 0.5, 0.5]], "relaxed_in": "r²SCAN", "starting_structure": "a calculated one from the Open Quantum Materials Database"}, "ground_state": {"method": "r²SCAN", "program": "dft", "energy_above_hull_meV_per_atom": 0, "magnetic_order": "none"}, "notes_on_the_results": {"notes": ["Every transition is moved up by 1.46 eV, which makes the least direct gap 8.07 eV, as in HSE06. The band gap in HSE06 is 6.36 eV, and without phonons nothing is absorbed between the two.", "The transition across r²SCAN's least direct gap, at Γ, is allowed: its Kane energy 2|p|²/m is 7.48 eV, as a mean over polarisations. That is summed over the 3 transitions within about 0.03 eV of the lowest.", "Up to 15 eV, the mean ε₂, smoothed by 0.1 eV, has peaks of 1.5 at 10.1 eV, 1.3 at 11.0 eV and 1.9 at 13.4 eV.", "The remaining notes are on the crystal's structure and ground state.", "The crystal's relaxation began in space group I4/mcm with 10 atoms in the primitive cell, and ended within 0.03 Å of the higher symmetry of space group Pm-3m."]}, "run_times": {"this_property": ["HSE06 single point with band energies (5 atoms, 5×5×5 k-mesh, bands at 2 k-points): 5 s on 16 vCPUs (Intel Xeon).", "r²SCAN single point with independent-particle optics (5 atoms, 256 k-points, 39 bands, k·p interpolation between the k-points): 17 s on 4 vCPUs (Intel Xeon).", "r²SCAN single point with independent-particle optics (5 atoms, 256 k-points, 1 k-point for the optics, 12 empty bands): 5 s on 4 vCPUs (Intel Xeon).", "Together these used 2.8 vCPU-minutes."]}}